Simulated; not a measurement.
{"material": "amorphous Hf₀.₇Ta₀.₃O₂.₁₅ on Si₃Ge", "family": "amorphous insulators on silicon, germanium and other cubic channels", "design": {"channel": "Si3Ge", "host": "Hf", "guest": "Ta", "share": 0.3, "nitrogen": 0}, "what": "one periodic stack of amorphous Hf₀.₇Ta₀.₃O₂.₁₅ and Si₃Ge(001), with two interfaces", "formula": "Hf24Ta10Ge24O89Si64", "method": "A stack is periodic, with two abrupt interfaces on Si₃Ge(001), and has no native oxide, interlayer, hydrogen or fixed charge. The insulator has just enough extra anions to take the electrons of the faces' cut bonds. The channel is an unstrained, ordered cell of eight atoms, and not a random alloy. The insulator was melted and quenched between the faces by the learned potential PET-MAD, with every mass set to 25 u, under restraints that keep the channel whole, its back bonds free of anions, the anions apart and the film unpolarised. Then r²SCAN relaxed it for up to about eight steps at one k-point, with the channel's inner planes held, and lined up the two sides by the potentials at their atoms. The insulator's edges are medians over 6 cells of the glass alone, which PET-MAD quenched and r²SCAN relaxed. They are from PBE0 with 1/ε∞ of exact exchange, in one snapshot of PET-MAD's zero-point and 300 K vibrations. The channel's edges are HSE06's at r²SCAN's lattice, with the valence edge raised as spin–orbit coupling raises r²SCAN's. The code is our DFT code, but for the channel's lattice and spin–orbit shift and the glass's ε∞, which are VASP's.", "check_against_measurements": {"summary": "This method failed its check, against internal photoemission from one group on 12 channels and photoemission from seven groups on silicon. Between channels, a change in the insulator's conduction edge over the channel's valence edge was 0.68 eV off (root mean square), where 0.5 was allowed and predicting no change gives 0.70. A change of insulator was 0.69 eV off for electrons, against 0.64, and 0.87 for holes, against 0.92. Without silica, both were about twice as far off as predicting no change. Against internal photoemission, the conduction edges of insulators other than silica lay 0.5 eV too low on silicon, on average, and 0.5 eV too high on germanium. Barriers for holes were 0.7 eV too high on average, and Al₂O₃'s and HfO₂'s on silicon 0.9 to 2.3 eV too high. Nine of the alloy channels weren't compared, SiGe among them. The channel's gap, which the barrier for electrons subtracts, is unchecked, as are the density, the permittivity and the bonds.", "properties": {}}, "caveats": ["The potential feels no long-range field, and it sets where the ions near the interface end up, and so the interface's dipole. Melting eight pairs again in r²SCAN moved their mean barriers by up to 0.7 eV, and the standard errors leave that out.", "A stack has a gap if r²SCAN gives it over 0.3 eV at its one k-point. The others are averaged in, and the mean is unsound if they are the majority.", "By our own rule, a cell is partly crystallised if its cations' strongest Bragg peak is over half a perfect crystal's. Glassy ones have 0.15 to 0.4 of it, and some lie between.", "The hybrid's gaps of these glasses can miss those of real films by about 2 eV either way. Silica's is 9.9 eV against a measured 8.9 (Afanas'ev and Stesmans, 2000)."], "against_photoemission": "This very pair wasn't compared. In the check's HfO₂ on Si, the insulator's conduction edge over the channel's valence edge is 0.65 eV below the median of 3 series of measurements (whose values span 0.1 eV), and the barrier for holes is 1.12 eV above the median of 6 series of measurements (whose values span 0.6 eV). In the check's Hf₀.₇Si₀.₃O₂ on Si, the insulator's conduction edge over the channel's valence edge is 0.37 eV below the median of 2 series of measurements (whose values span 0.5 eV), and the barrier for holes is 1.20 eV above the median of 2 series of measurements (whose values span 0.6 eV). In the check's Hf₀.₉Si₀.₁O₂ on Si, the insulator's conduction edge over the channel's valence edge is 0.25 eV below one group's measured value, and the barrier for holes is 0.63 eV above one group's measured value. This design may miss by another amount.", "this_stack": {"electron_barrier_ev": 0.961, "hole_barrier_ev": 3.88, "r2scan_gap_at_one_k_point_ev": 0.731}, "mean_of_all_stacks": {"electron_barrier_ev": 1.363, "hole_barrier_ev": 3.481, "percent_with_a_gap": 90.0}, "partly_crystallised": false, "strongest_bragg_peak_of_the_cations": 0.191, "mean_atom_of_the_channel_faces": {"bonds_to_insulator_anions": 2.062, "bonds_to_insulator_cations": 0.0, "bonds_along_the_face": 0.0, "share_with_under_four_bonds": 0.0}, "largest_force_left_ev_angstrom": 0.402, "quench_ps": 13.8, "structure_from_learned_potential": {"lattice_angstrom": [[10.99, 0.0, 0.0], [0.0, 10.99, 0.0], [0.0, 0.0, 29.954]], "sites_fractional": [["Si", 0.0593, 0.0427, 0.4651], ["Si", 0.2567, 0.2448, 0.4492], ["Si", 0.9785, 0.4738, 0.4584], ["Si", 0.289, 0.7713, 0.4611], ["Si", 0.4901, 0.9777, 0.4624], ["Si", 0.7823, 0.2655, 0.4596], ["Si", 0.4578, 0.4461, 0.4653], ["Si", 0.7602, 0.7219, 0.4705], ["Ge", 0.1223, 0.3735, 0.4107], ["Si", 0.3874, 0.1148, 0.4112], ["Ge", 0.1328, 0.8753, 0.4182], ["Si", 0.3843, 0.6167, 0.4175], ["Ge", 0.6199, 0.3627, 0.418], ["Si", 0.8946, 0.1245, 0.4166], ["Ge", 0.6351, 0.8592, 0.421], ["Si", 0.8715, 0.6165, 0.4144], ["Si", 0.9992, 0.2483, 0.3656], ["Ge", 0.2511, 0.9974, 0.3665], ["Si", 0.9991, 0.7495, 0.3706], ["Ge", 0.2521, 0.5055, 0.3676], ["Si", 0.5021, 0.2465, 0.3667], ["Ge", 0.7546, 0.9975, 0.3717], ["Si", 0.5048, 0.7461, 0.3699], ["Ge", 0.7437, 0.4956, 0.3682], ["Si", 0.1236, 0.1264, 0.321], ["Si", 0.3764, 0.3736, 0.321], ["Si", 0.1236, 0.6264, 0.321], ["Si", 0.3764, 0.8736, 0.321], ["Si", 0.6236, 0.1264, 0.321], ["Si", 0.8764, 0.3736, 0.321], ["Si", 0.6236, 0.6264, 0.321], ["Si", 0.8764, 0.8736, 0.321], ["Si", 0.9986, 0.0014, 0.2762], ["Si", 0.2514, 0.2486, 0.2762], ["Si", 0.9986, 0.5014, 0.2762], ["Si", 0.2514, 0.7486, 0.2762], ["Si", 0.4986, 0.0014, 0.2762], ["Si", 0.7514, 0.2486, 0.2762], ["Si", 0.4986, 0.5014, 0.2762], ["Si", 0.7514, 0.7486, 0.2762], ["Ge", 0.1236, 0.3736, 0.2303], ["Si", 0.3764, 0.1264, 0.2303], ["Ge", 0.1236, 0.8736, 0.2303], ["Si", 0.3764, 0.6264, 0.2303], ["Ge", 0.6236, 0.3736, 0.2303], ["Si", 0.8764, 0.1264, 0.2303], ["Ge", 0.6236, 0.8736, 0.2303], ["Si", 0.8764, 0.6264, 0.2303], ["Si", 0.9986, 0.2486, 0.1834], ["Ge", 0.2514, 0.0014, 0.1834], ["Si", 0.9986, 0.7486, 0.1834], ["Ge", 0.2514, 0.5014, 0.1834], ["Si", 0.4986, 0.2486, 0.1834], ["Ge", 0.7514, 0.0014, 0.1834], ["Si", 0.4986, 0.7486, 0.1834], ["Ge", 0.7514, 0.5014, 0.1834], ["Si", 0.1236, 0.1264, 0.1376], ["Si", 0.3764, 0.3736, 0.1376], ["Si", 0.1236, 0.6264, 0.1376], ["Si", 0.3764, 0.8736, 0.1376], ["Si", 0.6236, 0.1264, 0.1376], ["Si", 0.8764, 0.3736, 0.1376], ["Si", 0.6236, 0.6264, 0.1376], ["Si", 0.8764, 0.8736, 0.1376], ["Si", 0.9973, 0.0009, 0.0948], ["Si", 0.2464, 0.2554, 0.0923], ["Si", 0.9939, 0.5025, 0.0921], ["Si", 0.2555, 0.7509, 0.0923], ["Si", 0.4951, 0.0017, 0.0924], ["Si", 0.7449, 0.258, 0.0921], ["Si", 0.4965, 0.5052, 0.0898], ["Si", 0.7485, 0.7543, 0.0952], ["Ge", 0.1142, 0.3743, 0.0452], ["Si", 0.3722, 0.134, 0.0474], ["Ge", 0.1245, 0.8769, 0.0501], ["Si", 0.3801, 0.6377, 0.0424], ["Ge", 0.6159, 0.3785, 0.0411], ["Si", 0.8744, 0.1288, 0.0523], ["Ge", 0.6065, 0.8563, 0.0491], ["Si", 0.8719, 0.6368, 0.0488], ["Si", 0.9977, 0.2313, 0.0024], ["Ge", 0.2191, 0.0311, 0.0031], ["Si", 0.019, 0.7376, 0.0059], ["Ge", 0.2256, 0.5248, 0.0004], ["Si", 0.5107, 0.2251, 0.9979], ["Ge", 0.7269, 0.0145, 0.0113], ["Si", 0.4919, 0.7296, 0.9814], ["Ge", 0.7235, 0.5447, 0.9987], ["O", 0.0488, 0.2526, 0.7172], ["O", 0.7693, 0.9838, 0.9532], ["O", 0.6866, 0.6559, 0.5108], ["O", 0.3893, 0.7652, 0.8134], ["O", 0.6635, 0.3513, 0.8978], ["O", 0.8749, 0.244, 0.8628], ["Ta", 0.9431, 0.1191, 0.8334], ["Hf", 0.9833, 0.0815, 0.623], ["O", 0.838, 0.5125, 0.8621], ["O", 0.3805, 0.577, 0.7754], ["O", 0.4574, 0.2599, 0.9493], ["O", 0.3646, 0.1911, 0.6066], ["O", 0.8811, 0.7879, 0.4903], ["O", 0.0998, 0.1728, 0.8153], ["Ta", 0.0972, 0.7596, 0.8305], ["O", 0.926, 0.3663, 0.7781], ["Hf", 0.6051, 0.9308, 0.915], ["Ta", 0.3516, 0.3614, 0.5998], ["O", 0.4919, 0.4095, 0.7428], ["O", 0.9773, 0.8211, 0.6963], ["O", 0.0206, 0.99, 0.5133], ["O", 0.7319, 0.9094, 0.5426], ["O", 0.2962, 0.3864, 0.6596], ["Hf", 0.7204, 0.6281, 0.8881], ["O", 0.2625, 0.4793, 0.9456], ["O", 0.26, 0.9897, 0.9481], ["O", 0.2074, 0.9206, 0.8475], ["Ta", 0.3909, 0.678, 0.8754], ["Hf", 0.148, 0.6053, 0.5459], ["O", 0.6268, 0.9699, 0.6745], ["O", 0.242, 0.4539, 0.5662], ["O", 0.2164, 0.6747, 0.8665], ["O", 0.8679, 0.1167, 0.7775], ["Hf", 0.3678, 0.7417, 0.6345], ["O", 0.5001, 0.428, 0.5997], ["O", 0.8714, 0.5894, 0.7314], ["Ta", 0.6926, 0.074, 0.5447], ["O", 0.7798, 0.7051, 0.8198], ["O", 0.809, 0.3762, 0.6869], ["Hf", 0.5249, 0.2431, 0.8875], ["O", 0.211, 0.2555, 0.9012], ["O", 0.1636, 0.1492, 0.4761], ["O", 0.0088, 0.6288, 0.8005], ["O", 0.1752, 0.4244, 0.8276], ["O", 0.9645, 0.8192, 0.9661], ["O", 0.016, 0.7254, 0.5699], ["O", 0.7778, 0.8946, 0.7404], ["O", 0.2116, 0.6904, 0.607], ["Hf", 0.6086, 0.9845, 0.744], ["O", 0.3757, 0.6432, 0.6942], ["O", 0.8388, 0.9757, 0.8514], ["O", 0.3842, 0.8787, 0.4774], ["O", 0.6646, 0.4871, 0.7951], ["O", 0.56, 0.6179, 0.8559], ["O", 0.7283, 0.7008, 0.6709], ["Hf", 0.9132, 0.8769, 0.5458], ["O", 0.0308, 0.4329, 0.9059], ["Ta", 0.8062, 0.8642, 0.803], ["Ta", 0.3592, 0.7529, 0.7505], ["O", 0.2425, 0.7064, 0.507], ["O", 0.3927, 0.916, 0.6316], ["O", 0.7908, 0.5308, 0.9438], ["Ta", 0.1903, 0.4189, 0.8915], ["O", 0.4924, 0.6815, 0.5949], ["O", 0.1504, 0.4926, 0.7328], ["O", 0.6157, 0.6486, 0.9704], ["Hf", 0.4755, 0.2272, 0.7505], ["O", 0.2796, 0.2939, 0.7445], ["O", 0.6092, 0.0914, 0.8887], ["O", 0.6453, 0.9183, 0.8071], ["O", 0.1486, 0.0443, 0.6932], ["O", 0.5146, 0.8726, 0.9679], ["O", 0.9058, 0.2862, 0.9655], ["O", 0.646, 0.1711, 0.7355], ["O", 0.1119, 0.6366, 0.987], ["O", 0.7384, 0.2053, 0.5068], ["O", 0.6093, 0.1154, 0.5959], ["O", 0.097, 0.939, 0.6117], ["Hf", 0.8592, 0.23, 0.7205], ["O", 0.0001, 0.8865, 0.7893], ["Hf", 0.3301, 0.4729, 0.7189], ["O", 0.0991, 0.2165, 0.6277], ["O", 0.8882, 0.8605, 0.6182], ["Hf", 0.9039, 0.9099, 0.9151], ["Hf", 0.4811, 0.0657, 0.6392], ["O", 0.7419, 0.5277, 0.6008], ["Hf", 0.1201, 0.9085, 0.7324], ["O", 0.2909, 0.9203, 0.7604], ["Hf", 0.7847, 0.8647, 0.6728], ["Hf", 0.8455, 0.5245, 0.7942], ["Hf", 0.2057, 0.0732, 0.8946], ["Hf", 0.3827, 0.9541, 0.8254], ["O", 0.1905, 0.787, 0.6828], ["O", 0.3486, 0.3425, 0.4758], ["O", 0.505, 0.484, 0.5138], ["Ta", 0.0623, 0.781, 0.6319], ["O", 0.3828, 0.4999, 0.8643], ["O", 0.615, 0.1223, 0.9915], ["O", 0.9945, 0.6117, 0.6565], ["O", 0.7385, 0.8037, 0.9019], ["O", 0.4686, 0.8547, 0.8783], ["O", 0.1729, 0.7343, 0.7642], ["O", 0.4708, 0.0656, 0.7816], ["Hf", 0.0423, 0.6376, 0.7248], ["Hf", 0.601, 0.5693, 0.5619], ["O", 0.4079, 0.1504, 0.6933], ["O", 0.0396, 0.5257, 0.5036], ["Hf", 0.2029, 0.2091, 0.6815], ["O", 0.4075, 0.684, 0.9371], ["O", 0.5506, 0.0421, 0.5065], ["Ta", 0.5016, 0.4799, 0.8094], ["O", 0.0195, 0.0445, 0.8928], ["O", 0.9813, 0.7813, 0.8731], ["O", 0.4862, 0.309, 0.8206], ["O", 0.8767, 0.0901, 0.6768], ["O", 0.876, 0.3742, 0.4742], ["Hf", 0.1098, 0.3311, 0.7776], ["O", 0.4995, 0.8334, 0.7346], ["Hf", 0.8495, 0.3723, 0.9103], ["O", 0.8633, 0.079, 0.574], ["O", 0.0988, 0.1345, 0.9837], ["O", 0.3707, 0.0986, 0.8659], ["Hf", 0.817, 0.5438, 0.6596]]}, "structure_after_r2scan": {"lattice_angstrom": [[10.99, 0.0, 0.0], [0.0, 10.99, 0.0], [0.0, 0.0, 29.954]], "sites_fractional": [["Si", 0.056, 0.0446, 0.4624], ["Si", 0.2553, 0.2455, 0.4468], ["Si", 0.9765, 0.4759, 0.4549], ["Si", 0.2878, 0.7726, 0.4585], ["Si", 0.4863, 0.9806, 0.459], ["Si", 0.7826, 0.267, 0.4569], ["Si", 0.456, 0.4485, 0.4629], ["Si", 0.7566, 0.7266, 0.4694], ["Ge", 0.1212, 0.3747, 0.4093], ["Si", 0.3854, 0.1164, 0.4093], ["Ge", 0.1297, 0.8752, 0.4177], ["Si", 0.3829, 0.6174, 0.4165], ["Ge", 0.618, 0.3628, 0.4173], ["Si", 0.8941, 0.1258, 0.4152], ["Ge", 0.6338, 0.8615, 0.4205], ["Si", 0.8683, 0.6197, 0.414], ["Si", 0.9991, 0.2486, 0.3644], ["Ge", 0.2497, 0.9968, 0.3657], ["Si", 0.9976, 0.7495, 0.3697], ["Ge", 0.2524, 0.5058, 0.3664], ["Si", 0.5018, 0.2467, 0.3656], ["Ge", 0.7544, 0.9983, 0.3707], ["Si", 0.5048, 0.7463, 0.3692], ["Ge", 0.7436, 0.4959, 0.3676], ["Si", 0.1236, 0.1264, 0.321], ["Si", 0.3764, 0.3736, 0.321], ["Si", 0.1236, 0.6264, 0.321], ["Si", 0.3764, 0.8736, 0.321], ["Si", 0.6236, 0.1264, 0.321], ["Si", 0.8764, 0.3736, 0.321], ["Si", 0.6236, 0.6264, 0.321], ["Si", 0.8764, 0.8736, 0.321], ["Si", 0.9986, 0.0014, 0.2762], ["Si", 0.2514, 0.2486, 0.2762], ["Si", 0.9986, 0.5014, 0.2762], ["Si", 0.2514, 0.7486, 0.2762], ["Si", 0.4986, 0.0014, 0.2762], ["Si", 0.7514, 0.2486, 0.2762], ["Si", 0.4986, 0.5014, 0.2762], ["Si", 0.7514, 0.7486, 0.2762], ["Ge", 0.1236, 0.3736, 0.2303], ["Si", 0.3764, 0.1264, 0.2303], ["Ge", 0.1236, 0.8736, 0.2303], ["Si", 0.3764, 0.6264, 0.2303], ["Ge", 0.6236, 0.3736, 0.2303], ["Si", 0.8764, 0.1264, 0.2303], ["Ge", 0.6236, 0.8736, 0.2303], ["Si", 0.8764, 0.6264, 0.2303], ["Si", 0.9986, 0.2486, 0.1834], ["Ge", 0.2514, 0.0014, 0.1834], ["Si", 0.9986, 0.7486, 0.1834], ["Ge", 0.2514, 0.5014, 0.1834], ["Si", 0.4986, 0.2486, 0.1834], ["Ge", 0.7514, 0.0014, 0.1834], ["Si", 0.4986, 0.7486, 0.1834], ["Ge", 0.7514, 0.5014, 0.1834], ["Si", 0.1236, 0.1264, 0.1376], ["Si", 0.3764, 0.3736, 0.1376], ["Si", 0.1236, 0.6264, 0.1376], ["Si", 0.3764, 0.8736, 0.1376], ["Si", 0.6236, 0.1264, 0.1376], ["Si", 0.8764, 0.3736, 0.1376], ["Si", 0.6236, 0.6264, 0.1376], ["Si", 0.8764, 0.8736, 0.1376], ["Si", 0.996, 0.0022, 0.0936], ["Si", 0.2473, 0.2537, 0.0917], ["Si", 0.9969, 0.4998, 0.0923], ["Si", 0.2535, 0.7525, 0.0915], ["Si", 0.4964, 0.9992, 0.0917], ["Si", 0.7471, 0.2551, 0.0918], ["Si", 0.4938, 0.5063, 0.0897], ["Si", 0.7477, 0.7556, 0.0952], ["Ge", 0.1156, 0.3719, 0.0436], ["Si", 0.3709, 0.1291, 0.0464], ["Ge", 0.121, 0.8767, 0.0479], ["Si", 0.3744, 0.6366, 0.0402], ["Ge", 0.6126, 0.3734, 0.0428], ["Si", 0.8743, 0.1284, 0.0483], ["Ge", 0.6103, 0.8559, 0.047], ["Si", 0.8744, 0.6366, 0.0509], ["Si", 0.0043, 0.2298, 0.9992], ["Ge", 0.221, 0.0268, 0.0004], ["Si", 0.0137, 0.7353, 0.0047], ["Ge", 0.2205, 0.526, 0.9986], ["Si", 0.5072, 0.2238, 0.9976], ["Ge", 0.7232, 0.0152, 0.0082], ["Si", 0.4999, 0.7319, 0.9847], ["Ge", 0.7282, 0.5342, 0.0056], ["O", 0.0275, 0.2488, 0.7196], ["O", 0.7582, 0.9785, 0.9488], ["O", 0.6799, 0.6619, 0.5098], ["O", 0.3851, 0.7762, 0.8091], ["O", 0.6301, 0.395, 0.895], ["O", 0.8426, 0.2495, 0.8669], ["Ta", 0.9177, 0.1241, 0.8386], ["Hf", 0.9763, 0.0912, 0.6223], ["O", 0.809, 0.5396, 0.8657], ["O", 0.3703, 0.5822, 0.7737], ["O", 0.4512, 0.2639, 0.9495], ["O", 0.353, 0.1962, 0.6004], ["O", 0.8764, 0.794, 0.4895], ["O", 0.0722, 0.1804, 0.8195], ["Ta", 0.0887, 0.7662, 0.8272], ["O", 0.9118, 0.3776, 0.785], ["Hf", 0.5977, 0.9325, 0.9111], ["Ta", 0.3402, 0.3663, 0.5986], ["O", 0.4745, 0.4117, 0.7407], ["O", 0.9628, 0.8167, 0.6942], ["O", 0.0137, 0.996, 0.5108], ["O", 0.7256, 0.9167, 0.539], ["O", 0.2869, 0.3867, 0.6593], ["Hf", 0.6697, 0.5964, 0.9025], ["O", 0.2556, 0.4882, 0.9422], ["O", 0.257, 0.9878, 0.9441], ["O", 0.1902, 0.9256, 0.8453], ["Ta", 0.3889, 0.6887, 0.8729], ["Hf", 0.1425, 0.6098, 0.5426], ["O", 0.6091, 0.9704, 0.6674], ["O", 0.2328, 0.4584, 0.5644], ["O", 0.2141, 0.6804, 0.8616], ["O", 0.8486, 0.1117, 0.7807], ["Hf", 0.3541, 0.7489, 0.633], ["O", 0.4889, 0.4322, 0.5978], ["O", 0.8568, 0.5757, 0.7301], ["Ta", 0.6837, 0.0795, 0.5417], ["O", 0.7797, 0.726, 0.8006], ["O", 0.7957, 0.3687, 0.6851], ["Hf", 0.5135, 0.257, 0.8873], ["O", 0.2034, 0.2668, 0.8988], ["O", 0.1623, 0.1494, 0.4733], ["O", 0.0018, 0.6314, 0.7976], ["O", 0.183, 0.4235, 0.8218], ["O", 0.953, 0.8134, 0.9646], ["O", 0.0087, 0.7259, 0.5661], ["O", 0.7617, 0.9184, 0.7324], ["O", 0.2015, 0.6931, 0.6045], ["Hf", 0.5839, 0.9864, 0.7371], ["O", 0.3492, 0.6442, 0.6925], ["O", 0.8174, 0.9718, 0.8515], ["O", 0.3818, 0.8813, 0.4744], ["O", 0.6521, 0.4899, 0.792], ["O", 0.546, 0.6257, 0.85], ["O", 0.712, 0.6966, 0.6723], ["Hf", 0.9074, 0.8847, 0.5449], ["O", 0.0316, 0.4554, 0.8945], ["Ta", 0.7937, 0.8872, 0.7947], ["Ta", 0.3432, 0.7568, 0.7486], ["O", 0.2407, 0.7096, 0.5049], ["O", 0.3764, 0.9222, 0.6237], ["O", 0.7905, 0.5146, 0.95], ["Ta", 0.1984, 0.4296, 0.8859], ["O", 0.4799, 0.6851, 0.5942], ["O", 0.1295, 0.4888, 0.7299], ["O", 0.6174, 0.635, 0.9735], ["Hf", 0.4572, 0.2302, 0.7476], ["O", 0.2628, 0.2921, 0.7428], ["O", 0.5939, 0.1027, 0.8875], ["O", 0.6269, 0.927, 0.7996], ["O", 0.124, 0.0495, 0.686], ["O", 0.5134, 0.8701, 0.9632], ["O", 0.927, 0.2931, 0.9594], ["O", 0.6314, 0.1736, 0.7316], ["O", 0.1046, 0.6348, 0.9839], ["O", 0.7385, 0.2075, 0.5043], ["O", 0.5977, 0.1216, 0.5924], ["O", 0.0677, 0.9388, 0.6058], ["Hf", 0.8327, 0.2224, 0.7196], ["O", 0.9922, 0.8897, 0.7856], ["Hf", 0.3104, 0.4763, 0.7187], ["O", 0.0856, 0.2321, 0.6272], ["O", 0.8683, 0.8423, 0.6151], ["Hf", 0.8856, 0.8907, 0.9123], ["Hf", 0.464, 0.0709, 0.633], ["O", 0.7296, 0.5305, 0.6001], ["Hf", 0.1051, 0.9121, 0.7268], ["O", 0.2702, 0.9255, 0.7575], ["Hf", 0.7638, 0.8615, 0.6678], ["Hf", 0.8288, 0.5404, 0.7972], ["Hf", 0.1874, 0.0812, 0.8953], ["Hf", 0.3632, 0.9641, 0.8237], ["O", 0.1789, 0.8047, 0.6754], ["O", 0.3477, 0.344, 0.4728], ["O", 0.5014, 0.4865, 0.5119], ["Ta", 0.0473, 0.7776, 0.6288], ["O", 0.374, 0.5002, 0.8632], ["O", 0.613, 0.1241, 0.9872], ["O", 0.979, 0.611, 0.6542], ["O", 0.7146, 0.7835, 0.9004], ["O", 0.4506, 0.865, 0.876], ["O", 0.1608, 0.735, 0.7573], ["O", 0.4498, 0.0688, 0.7773], ["Hf", 0.0219, 0.6346, 0.7238], ["Hf", 0.5909, 0.5751, 0.5602], ["O", 0.3959, 0.1508, 0.6894], ["O", 0.0388, 0.5294, 0.4997], ["Hf", 0.1825, 0.2171, 0.6824], ["O", 0.4304, 0.6786, 0.9325], ["O", 0.5446, 0.0486, 0.5028], ["Ta", 0.49, 0.4809, 0.8071], ["O", 0.9997, 0.0387, 0.892], ["O", 0.9762, 0.7758, 0.8703], ["O", 0.4749, 0.3091, 0.8181], ["O", 0.8616, 0.094, 0.6741], ["O", 0.874, 0.3772, 0.4714], ["Hf", 0.0865, 0.3325, 0.7786], ["O", 0.4737, 0.8396, 0.724], ["Hf", 0.8689, 0.3922, 0.9084], ["O", 0.8555, 0.0801, 0.5741], ["O", 0.1054, 0.1347, 0.9779], ["O", 0.3488, 0.1061, 0.8637], ["Hf", 0.8022, 0.5402, 0.6594]]}, "definitions": "The barrier for holes is the channel's valence edge less the insulator's, and that for electrons is the insulator's conduction edge less the channel's. By our own rule, the glass's valence edge passes over one filled level for every 20 anions, which in oxides usually puts it 0.2 to 0.7 eV under the highest, and with nitrogen can put it further. Its conduction edge passes over up to as many empty levels that are spread over fewer than ten atoms.", "run_times": ["r²SCAN and HSE06 on the channel's crystal in our DFT code (8 atoms): 120 s on 16 vCPUs (Intel Xeon).", "melt, quench and vibrations of the glass with PET-MAD, 6 runs (104 atoms): 1,465 to 3,469 s each on 4 vCPUs (AMD EPYC, Intel Xeon).", "r²SCAN relaxation of the glass in our DFT code, 6 runs (104 atoms): 164 to 480 s each on 16 vCPUs (AMD EPYC).", "levels of the glass in our DFT code, once with HSE06 and twice with dielectric-dependent PBE0, 6 runs (104 atoms): 425 to 805 s each on 16 vCPUs (AMD EPYC, Intel Xeon).", "melt and quench of the insulator on the channel with PET-MAD, 10 runs (211 atoms): 519 to 1,513 s each on 16 vCPUs (AMD EPYC, Intel Xeon).", "r²SCAN relaxation of the stack in our DFT code, 10 runs (211 atoms): 161 to 414 s each on 16 vCPUs (AMD EPYC, Intel Xeon)."]}